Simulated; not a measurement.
{"material": "amorphous SiO₂/largely crystalline HfO₂ with an oxide layer of 75% Mg and 25% Sr", "family": "dipole layers between amorphous silica and largely crystalline hafnia", "design": {"dopant": "Sr", "codopant": "Mg", "share": 75}, "added_cations_1e14_per_cm2": {"Mg": 5.44, "Sr": 1.81}, "method": "Learned potentials made this structure. NEP89 quenched the two films, and PET-MAD relaxed them, and then, with every mass set to 25 u, melted the middle of the stack at 5000 K, held it at 3200 K for 4.5 ps, cooled it to 1400 K in 9 ps and then to 100 K, and relaxed it. r²SCAN at 500 eV (PAW, Γ point, dipole correction) then relaxed it for up to 12 steps, towards 0.12 eV/Å. Atoms tagged 0 stayed where the potentials put them, and those tagged 2 moved as one body. The undoped stacks' and crystalline oxides' values were calculated beforehand in the DFT code, with the same PAW files. A threshold shift is the vacuum step of a blank, which is the same stack with a layer of HfO₂, less this stack's.", "check_against_measurements": "This method missed its check: for six elements, differences between mean shifts were 0.32 V off, where 0.25 was allowed and predicting no change gives 0.44. That supports a large change's direction, and not its size. The other quantities are unchecked. Measured with Sr alone, in other stacks: the most negative of five caps of unknown dose (Kirsch et al., Applied Physics Letters, 2008), whose shifts were 0.25 to 0.6 V in size (Sivasubramani et al., VLSI Symposium 2007).", "limits": "There is no silicon channel, gate metal or fixed charge, and the layer was put at the interface by hand. The potentials have no explicit long-range electrostatics. PET-MAD's energies favour large dipoles more than r²SCAN's do, so it probably exaggerates differences between layers. The slab's free faces can set its gap. The melt's height is fixed by an assumed volume for each oxide, which the added thickness mostly repeats.", "note": "This is one small glass. Its step scatters from glass to glass by 0.6 to 1.2 V, depending on the layer, so only the mean of many is a prediction. A state's shares are as the DFT code divides it among the atoms, and another division would give other shares.", "zero_of_the_shifts": "The blank only adds HfO₂ to HfO₂, which should shift nothing, yet its vacuum step lies 0.26 ± 0.05 V from that of the stack with no layer, for an unknown cause. So the zero of these shifts is unsure by about that much, and those from the blank were mostly more negative than the measured ones.", "threshold_shift_of_all_cells_V": {"mean": -0.595, "standard_error": 0.08, "cells": 128, "mean_from_the_stack_with_no_layer": -0.33}, "r2SCAN": {"vacuum_step_hafnia_less_silica_eV": -0.793, "slab_gap_eV": 3.715, "highest_filled_state_shares": {"Si": 0.02, "O": 0.96, "Hf": 0.0, "Mg": 0.01, "Sr": 0.01}, "lowest_empty_state_shares": {"Si": 0.0, "O": 0.42, "Hf": 0.57, "Mg": 0.01, "Sr": 0.0}, "threshold_shift_V": -0.834, "largest_force_left_eV_per_angstrom": 0.097, "dopants": {"Mg": {"effective_coordination_number": 4.26, "oxygen_bond_angstrom": 1.99, "share_of_its_oxygens_on_Si": 0.46, "share_of_its_oxygens_on_Hf": 0.67}, "Sr": {"effective_coordination_number": 4.97, "oxygen_bond_angstrom": 2.471, "share_of_its_oxygens_on_Si": 0.62, "share_of_its_oxygens_on_Hf": 0.38}}, "Si_O_Si_bridges": 42, "oxygens_on_one_Si": 12, "O_O_bonds": 0}, "structure_from_the_learned_potentials": {"cell_angstrom": [10.5, 10.5, 28.0], "elements": "Si Si O O Si O O Si O Si Si Si O O O O Si Si O O O O Si O O O O O Si O Si O O O O O Si O Si O Si O O O O O O O O O Si O Si Si Si Si O Si O O O O O Si Si O O O O O O Si O O O O O O Hf O O O O O Hf O O Hf O Hf O O Hf O O O Hf Hf O Hf Hf O O Hf O O O O Hf Hf O Hf Hf Hf O O O O Hf O O O O O O O Hf O Hf Hf O O Hf O O O O Hf Hf Hf O Hf O O O Mg O Mg O Mg O O Sr Sr O Mg Mg Mg O O", "tags": "1001111011100101110100101010010110101001110001111110100011100001001110101122122121122222211111211212222112122221212111122211111121222121212111221111111111111111", "positions_angstrom": [[3.602, 2.696, 16.433], [10.06, 7.42, 6.209], [2.42, 7.739, 7.347], [3.535, 8.119, 9.686], [8.418, 0.392, 12.082], [0.806, 3.506, 9.397], [6.305, 5.548, 10.1], [6.4, 3.985, 6.755], [5.08, 1.507, 10.612], [1.969, 1.584, 11.944], [6.455, 10.156, 14.054], [7.18, 6.887, 5.902], [9.618, 8.591, 7.26], [3.413, 1.207, 12.568], [2.889, 2.609, 8.271], [0.552, 9.294, 9.424], [1.802, 4.193, 10.515], [7.47, 4.531, 9.595], [6.654, 5.325, 5.812], [0.927, 5.492, 10.991], [2.307, 5.9, 5.551], [6.117, 7.909, 5.172], [5.914, 6.095, 11.631], [0.992, 3.598, 6.745], [3.415, 4.281, 10.046], [8.722, 7.001, 5.343], [9.652, 9.99, 11.43], [6.251, 1.048, 8.319], [8.091, 9.01, 7.625], [6.969, 7.128, 12.249], [3.432, 8.661, 8.197], [1.887, 0.774, 10.519], [10.354, 0.66, 15.587], [0.709, 1.144, 8.192], [5.754, 4.885, 12.679], [4.889, 4.062, 7.324], [9.859, 5.875, 11.302], [2.571, 5.163, 8.025], [4.986, 8.916, 5.797], [2.368, 8.591, 12.099], [1.508, 0.071, 9.106], [7.129, 3.018, 10.09], [0.806, 8.001, 5.304], [0.138, 6.085, 6.969], [6.625, 2.439, 6.174], [5.285, 9.145, 14.429], [5.799, 0.854, 13.12], [9.479, 5.864, 12.888], [8.751, 1.669, 12.971], [8.868, 5.018, 10.292], [3.696, 8.267, 11.306], [2.778, 10.134, 8.19], [9.646, 8.946, 10.134], [1.266, 2.675, 8.08], [3.678, 4.028, 8.391], [6.469, 0.862, 6.694], [4.461, 6.898, 11.72], [4.72, 0.588, 11.894], [5.262, 2.763, 16.481], [7.447, 4.266, 7.954], [7.717, 10.283, 6.638], [4.834, 8.659, 7.403], [3.55, 8.438, 5.11], [6.512, 1.548, 9.863], [1.484, 5.181, 6.8], [7.299, 7.582, 7.388], [1.808, 3.178, 11.786], [8.318, 9.229, 9.228], [7.717, 9.702, 13.058], [5.354, 0.035, 5.769], [4.733, 9.547, 11.498], [2.321, 7.546, 5.732], [2.668, 9.166, 17.002], [7.269, 0.318, 15.3], [3.69, 4.234, 22.839], [6.135, 7.728, 22.887], [7.85, 2.488, 17.347], [6.455, 5.976, 21.074], [7.572, 0.728, 21.354], [5.6, 6.191, 17.056], [3.734, 5.973, 20.878], [2.99, 3.168, 17.888], [0.064, 9.163, 17.069], [8.989, 9.476, 20.878], [7.573, 4.227, 21.36], [8.943, 7.728, 22.835], [3.689, 0.729, 22.83], [2.324, 7.725, 21.356], [6.13, 0.724, 22.879], [1.26, 4.269, 16.794], [7.83, 0.63, 19.222], [0.507, 2.434, 17.331], [9.25, 9.346, 18.837], [0.045, 4.353, 18.722], [8.937, 0.73, 22.831], [5.363, 9.602, 17.113], [1.444, 7.601, 17.618], [10.237, 5.976, 22.463], [10.286, 0.624, 18.803], [2.324, 4.227, 21.361], [4.988, 9.474, 22.458], [6.454, 2.478, 21.072], [1.209, 9.477, 21.076], [9.092, 5.654, 15.264], [0.932, 1.024, 13.01], [6.134, 4.223, 22.89], [7.35, 4.644, 15.278], [8.982, 2.481, 20.878], [4.986, 5.975, 22.466], [2.32, 0.728, 21.359], [3.733, 2.484, 20.88], [9.314, 5.945, 18.84], [7.575, 7.726, 21.36], [6.72, 4.365, 17.366], [1.205, 5.976, 21.069], [2.611, 5.895, 17.483], [5.144, 7.883, 19.038], [7.925, 7.687, 19.244], [9.391, 2.527, 18.698], [8.941, 4.234, 22.836], [3.737, 9.474, 20.874], [1.204, 2.477, 21.069], [2.424, 0.432, 19.077], [2.64, 7.782, 19.246], [10.494, 7.624, 19.043], [10.168, 8.77, 13.949], [1.242, 0.545, 17.309], [7.973, 9.443, 17.278], [10.236, 9.476, 22.465], [4.266, 6.152, 18.671], [0.885, 7.724, 22.886], [0.88, 0.728, 22.888], [4.986, 2.477, 22.465], [5.27, 4.388, 18.867], [0.884, 4.224, 22.886], [7.946, 4.253, 19.208], [3.693, 7.727, 22.828], [4.003, 9.602, 18.744], [10.235, 2.477, 22.463], [9.226, 9.534, 15.476], [5.175, 0.868, 18.818], [6.707, 0.674, 17.508], [6.46, 9.475, 21.066], [8.983, 5.978, 20.878], [0.202, 6.187, 16.638], [4.438, 2.622, 19.089], [7.476, 0.633, 10.789], [0.873, 9.556, 12.724], [8.198, 7.508, 15.019], [8.624, 7.752, 13.018], [2.746, 3.69, 15.478], [10.347, 3.992, 15.222], [5.77, 6.629, 14.511], [6.714, 3.061, 13.661], [9.66, 7.493, 10.869], [10.329, 2.125, 14.27], [4.003, 9.899, 15.729], [6.612, 7.908, 17.693], [3.102, 1.131, 16.187], [8.227, 5.808, 17.204]]}, "structure_after_r2SCAN": {"cell_angstrom": [10.5, 10.5, 28.0], "elements": "Si Si O O Si O O Si O Si Si Si O O O O Si Si O O O O Si O O O O O Si O Si O O O O O Si O Si O Si O O O O O O O O O Si O Si Si Si Si O Si O O O O O Si Si O O O O O O Si O O O O O O Hf O O O O O Hf O O Hf O Hf O O Hf O O O Hf Hf O Hf Hf O O Hf O O O O Hf Hf O Hf Hf Hf O O O O Hf O O O O O O O Hf O Hf Hf O O Hf O O O O Hf Hf Hf O Hf O O O Mg O Mg O Mg O O Sr Sr O Mg Mg Mg O O", "tags": "1001111011100101110100101010010110101001110001111110100011100001001110101122122121122222211111211212222112122221212111122211111121222121212111221111111111111111", "positions_angstrom": [[3.626, 2.223, 16.189], [10.06, 7.42, 6.209], [2.42, 7.739, 7.347], [3.482, 8.043, 9.647], [8.41, 0.186, 11.992], [0.825, 3.473, 9.413], [6.25, 5.455, 10.006], [6.4, 3.985, 6.755], [5.119, 1.467, 10.659], [1.979, 1.506, 11.936], [6.468, 9.8, 13.872], [7.18, 6.887, 5.902], [9.618, 8.591, 7.26], [3.422, 1.103, 12.547], [2.889, 2.609, 8.271], [0.577, 9.235, 9.365], [1.849, 4.129, 10.528], [7.466, 4.482, 9.574], [6.654, 5.325, 5.812], [0.983, 5.442, 10.955], [2.307, 5.9, 5.551], [6.117, 7.909, 5.172], [5.808, 5.926, 11.541], [0.992, 3.598, 6.745], [3.446, 4.261, 10.036], [8.722, 7.001, 5.343], [9.698, 9.89, 11.353], [6.251, 1.048, 8.319], [8.091, 9.01, 7.625], [6.938, 6.839, 12.195], [3.432, 8.661, 8.197], [1.902, 0.734, 10.49], [10.408, 0.182, 15.419], [0.709, 1.144, 8.192], [5.554, 4.684, 12.522], [4.889, 4.062, 7.324], [9.902, 5.759, 11.212], [2.571, 5.163, 8.025], [4.986, 8.916, 5.797], [2.385, 8.505, 12.095], [1.496, 0.049, 9.089], [7.143, 2.974, 10.103], [0.806, 8.001, 5.304], [0.138, 6.085, 6.969], [6.625, 2.439, 6.174], [5.297, 8.768, 14.174], [5.788, 0.596, 13.106], [9.491, 5.624, 12.774], [8.706, 1.405, 12.957], [8.891, 4.947, 10.196], [3.679, 8.179, 11.258], [2.778, 10.134, 8.19], [9.686, 8.843, 10.08], [1.266, 2.675, 8.08], [3.678, 4.028, 8.391], [6.469, 0.862, 6.694], [4.42, 6.8, 11.632], [4.709, 0.465, 11.866], [5.278, 2.348, 16.218], [7.447, 4.266, 7.954], [7.717, 10.283, 6.638], [4.834, 8.659, 7.403], [3.55, 8.438, 5.11], [6.523, 1.506, 9.863], [1.484, 5.181, 6.8], [7.299, 7.582, 7.388], [1.857, 3.102, 11.779], [8.327, 9.164, 9.227], [7.665, 9.418, 12.792], [5.354, 0.035, 5.769], [4.719, 9.46, 11.362], [2.321, 7.546, 5.732], [2.746, 8.642, 16.778], [7.333, -0.198, 15.15], [3.764, 3.685, 22.618], [6.21, 7.179, 22.665], [7.891, 1.962, 17.111], [6.529, 5.427, 20.853], [7.646, 0.179, 21.133], [5.646, 5.677, 16.858], [3.808, 5.424, 20.657], [3.007, 2.646, 17.661], [0.146, 8.678, 16.892], [9.063, 8.927, 20.656], [7.647, 3.678, 21.139], [9.017, 7.18, 22.614], [3.763, 0.18, 22.608], [2.398, 7.176, 21.135], [6.204, 0.175, 22.658], [1.292, 3.803, 16.587], [7.902, 0.113, 19.015], [0.522, 1.952, 17.084], [9.344, 8.834, 18.644], [0.114, 3.853, 18.507], [9.011, 0.181, 22.61], [5.431, 9.051, 16.889], [1.511, 7.102, 17.418], [10.311, 5.427, 22.242], [10.355, 0.136, 18.602], [2.398, 3.678, 21.139], [5.063, 8.925, 22.237], [6.528, 1.929, 20.851], [1.283, 8.928, 20.855], [9.12, 5.257, 15.069], [0.924, 0.892, 12.94], [6.208, 3.674, 22.669], [7.381, 4.243, 15.02], [9.057, 1.932, 20.657], [5.06, 5.426, 22.245], [2.394, 0.179, 21.137], [3.808, 1.935, 20.658], [9.37, 5.441, 18.624], [7.649, 7.177, 21.138], [6.75, 3.838, 17.131], [1.279, 5.427, 20.848], [2.665, 5.381, 17.271], [5.222, 7.346, 18.845], [8.008, 7.152, 19.027], [9.436, 2.027, 18.474], [9.015, 3.685, 22.615], [3.811, 8.925, 20.652], [1.278, 1.928, 20.848], [2.502, -0.102, 18.865], [2.723, 7.25, 19.027], [10.572, 7.105, 18.852], [10.125, 8.453, 13.726], [1.303, 0.076, 17.121], [8.036, 8.929, 17.123], [10.31, 8.927, 22.244], [4.326, 5.626, 18.462], [0.96, 7.175, 22.665], [0.954, 0.179, 22.666], [5.06, 1.928, 22.244], [5.319, 3.849, 18.633], [0.958, 3.675, 22.665], [8.011, 3.719, 18.976], [3.767, 7.178, 22.607], [4.073, 9.055, 18.521], [10.309, 1.928, 22.242], [9.26, 9.084, 15.351], [5.227, 0.341, 18.578], [6.778, 0.142, 17.318], [6.534, 8.926, 20.845], [9.057, 5.429, 20.656], [0.243, 5.744, 16.441], [4.456, 2.082, 18.849], [7.506, 0.562, 10.71], [0.863, 9.43, 12.691], [8.224, 7.138, 14.892], [8.584, 7.474, 12.895], [2.732, 3.198, 15.25], [10.347, 3.599, 15.05], [5.765, 6.278, 14.429], [6.68, 2.853, 13.298], [9.678, 7.379, 10.796], [10.245, 1.763, 14.252], [4.05, 9.435, 15.529], [6.686, 7.382, 17.509], [3.148, 0.649, 15.963], [8.266, 5.295, 16.994]]}, "run_times": ["melt and quench of 2 cells with the learned potential PET-MAD, 64 runs (160 atoms): 2,382 to 5,599 s each on 4 vCPUs (AMD EPYC, Intel Xeon).", "r²SCAN relaxation, 128 runs (160 atoms): 110 to 929 s each on 16 vCPUs (AMD EPYC, Intel Xeon).", "HSE06 single point, 4 runs (160 atoms): 426 to 671 s each on 16 vCPUs (AMD EPYC)."]}